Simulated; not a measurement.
{"formula": "PtSe2", "space_group": "P-3m1", "property": "the gap in a hybrid made for molecules, with unscreened exchange at long range", "method": {"name": "a long-range corrected hybrid, starting from the crystal as relaxed in r²SCAN", "program": "dft", "settings": {"hybrid": "LC-wPBE"}, "run_in": "LC-ωPBE", "as_run": ["The DFT code calculated the crystal as relaxed in r²SCAN, with no atom moved, in LC-ωPBE, which has no exact exchange at short range and 100% at long range, on PBE."], "in_general": "CAM-B3LYP (Yanai et al., 2004) and LC-ωPBE (Vydrov and Scuseria, 2006) lack a crystal's screening. Spin–orbit coupling and zero-point motion are left out. Allowing for those, in our tests CAM-B3LYP's gaps were 1 to 3 eV too wide in semiconductors and main-group oxides, and LC-ωPBE's 4 to 5, reaching 5 and 7 with partly filled d shells. CAM-B3LYP was within about 1 eV in alkali halides and alkaline-earth fluorides. The DFT code gives the levels and the moments. Our own scripts find the band edges, taking levels between the k-mesh's points from a like hybrid of shorter range."}, "notes": ["The DFT code calculated the crystal as relaxed in r²SCAN, with no atom moved, in LC-ωPBE, which has no exact exchange at short range and 100% at long range, on PBE."], "structure": {"cell": {"a": 3.717, "c": 5.831}, "sites": [["Pt", "1a", 0, 0, 0], ["Se", "2d", "1/3", "2/3", 0.2249]], "relaxed_in": "r²SCAN", "starting_structure": "a measured one from the Crystallography Open Database"}, "values": {"band_gap_by_LC-ωPBE_in_eV": 4.82}, "notes_on_the_results": {"notes": ["Band gap (LC-ωPBE): 4.82 eV, indirect, from Γ to a point near k = (0, 0.27, 0.32). The least direct gap is 5.48 eV, at a point near k = (0, 0.25, 0.27). r²SCAN's own gap is 0.55 eV, from a point near k = (0.01, 0.11, 0.05) to a point near k = (0, 0.27, 0.32), and its least direct gap is 0.86 eV. Here k is in the reciprocal axes of the conventional cell."]}, "run_times": {"this_calculation": ["LC-ωPBE single point (3 atoms, 243 k-points): 14 s on 16 vCPUs (AMD EPYC).", "The DFT code, double-range-separated hybrid single point with band energies (3 atoms, 243 k-points, bands at 4 k-points): 30 s on 16 vCPUs (Intel Xeon).", "Together these used 12 vCPU-minutes."]}}